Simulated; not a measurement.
{"formula": "Sr2CrNpO6", "space_group": "P-1", "property": "altermagnetism and spin splitting", "method": {"name": "r²SCAN+U (U = 1 eV on Cr and 1 eV on Np)", "program": "dft", "known_error": "Its classing of a given order agreed with a second analysis for all 137 antiferromagnets in our tests, so it is as sure as the calculated order and structure."}, "notes": ["The values leave out spin–orbit coupling.", "The remaining notes are on the crystal's structure and ground state.", "The crystal's structure is within 0.1 Å of space group C2/m.", "The moments on neptunium are the spins alone, without the orbital moment, which opposes the spin and is usually as large or larger. The real moments on neptunium, and their order, may be quite different, or they may vanish.", "In our tests on oxides, the gap in r²SCAN with a U missed measured ones by 0.5 eV on average, and was about as often too wide as too narrow.", "With spin–orbit coupling a gap in r²SCAN+U is usually too narrow, so it needn't be nearer the real one than the gap without.", "r²SCAN+U can choose the wrong magnetic order, or give one to a crystal that really has none.", "With a U, an order of the d orbitals can distort a crystal far more than it really does."], "caution": "The crystal's structure or ground state is in some doubt; see the notes after the results.", "structure": {"cell": {"a": 5.694, "b": 5.745, "c": 5.748, "alpha": 90.88, "beta": 119.63, "gamma": 119.13}, "sites": [["Sr", "2i", 0.4936, 0.24, 0.7495], ["Cr", "1a", 0, 0, 0], ["Np", "1g", 0, 0.5, 0.5], ["O", "2i", 0.0091, 0.7995, 0.2818], ["O", "2i", 0.0738, 0.3143, 0.2438], ["O", "2i", 0.4848, 0.2059, 0.1984]], "relaxed_in": "r²SCAN+U (U = 1 eV on Cr and 1 eV on Np)", "starting_structure": "a calculated one, made by putting other elements into a structure from the Materials Project or the Crystallography Open Database and relaxing it with the learned potential PET-OMat"}, "values": {"is_altermagnet": false, "largest_spin_moment_within_a_sphere_μB": 2.42}, "ground_state": {"method": "r²SCAN+U", "program": "dft", "energy_above_hull_meV_per_atom": 14, "magnetic_order": "antiferromagnetic"}, "notes_on_the_results": {"notes": ["In the calculated order, spins are parallel out to 4.03 Å, and opposed in all of the Cr–Np pairs at 4.07 Å and in all at 4.09 Å. The real crystal's pattern can be another.", "It isn't an altermagnet, since a translation takes one spin's atoms to the other's, which makes the two spins' bands the same at every k-point. None of the orders that were searched is one.", "The remaining notes are on the crystal's structure and ground state.", "The crystal's relaxation began in space group I4/m with 10 atoms in the primitive cell, and didn't keep that symmetry."]}}